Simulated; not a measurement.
{"formula": "Mg2SnSiAs4", "space_group": "I-4", "property": "point defect", "of": {"defect": "V on Sn's site"}, "method": {"name": "HSE06 supercell at one k-point, with the atoms held where r²SCAN+rVV10 left them after a search in PBEsol, and corrected for its size", "program": "VASP 6.6.1, with our DFT code for the band gap and the permittivities, and pydefect 0.10.1 for the correction", "known_error": "Twelve levels of V to Ni in five semiconductors, none an oxide or halide, lay 0.2 eV too near the valence band on average and up to 0.75."}, "notes": ["Charges from +1 to −3 were calculated, in a supercell of 48 atoms whose images lie 11.0 Å apart. There, at one mean-value k-point, away from Γ, VASP relaxed 26 defect structures with PBEsol, and then, with r²SCAN+rVV10, the best at each charge that the defect held. A relaxation stops, often at its first step in the second functional, once it is predicted to gain under 4 meV more in the first or 8 meV in the second, and that gain is counted. One that runs out of steps may have up to 50 meV left. The size correction (after Kumagai and Oba) uses a static permittivity of 11.3 to 11.8 by axis.", "Where V has a partly filled d or f shell, its levels are less sure, since its structures and spins come from semilocal functionals, and a hybrid too can misplace such a shell.", "Only the nearest neighbours are listed, so longer bonds may be left out.", "The remaining notes are on the crystal's structure and ground state.", "The gap in r²SCAN+rVV10 is typically 20 to 30% too narrow, by our tests."], "structure": {"cell": {"a": 5.979, "c": 11.294}, "sites": [["Mg", "2a", 0, 0, 0], ["Mg", "2c", 0, 0.5, 0.25], ["Sn", "2b", 0, 0, 0.5], ["Si", "2d", 0, 0.5, 0.75], ["As", "8g", 0.2297, 0.268, 0.8665]], "relaxed_in": "r²SCAN+rVV10", "starting_structure": "a calculated one from the Open Quantum Materials Database"}, "values": {"host_band_gap_eV": 1.89, "stable_charges": [0, -1], "transition_levels": [{"charges": "0/-1", "above_valence_band_eV": 0.59, "below_conduction_band_eV": 1.3}]}, "ground_state": {"method": "r²SCAN+rVV10", "program": "our DFT code", "energy_above_hull_meV_per_atom": 3, "magnetic_order": "none"}, "notes_on_the_results": {"notes": ["VASP then ran HSE06 on four of the defect's structures and on the perfect cell, with the atoms held. Those are the states that were stable in r²SCAN or might become so, with any other spin that lay lowest in PBEsol but that neither of the two could hold, and the hybrid hasn't tested any other charge. The valence-band top is the perfect cell's highest level, moved by r²SCAN's step from its k-point to the true top, and the gap of 1.9 eV is HSE06's by our DFT code. These values leave out spin–orbit coupling, which narrows the ground state's gap by 0.06 eV.", "As the Fermi level rises through the gap, the defect's charge goes from 0 to −1. (0/−1) lies 0.59 eV above the valence-band top and 1.30 eV below the conduction-band bottom. No positive state was found to be stable in the gap (though the crossing (+1/0) lies only 0.16 eV inside the valence band).", "Counting from the valence-band top, the study from r²SCAN+rVV10's energies, in the same gap, has (+1/0) at 0.16 eV; (0/−1) at 0.84 eV.", "At a charge of 0, with one unpaired electron and 79% of the atoms' spin on one V, it has 4 As at 2.41 Å, where Sn had 4 As at 2.61 Å. At a charge of −1, with two unpaired electrons and 89% of the atoms' spin on one V, it has 4 As at 2.46 Å, where Sn had 4 As at 2.61 Å."]}, "run_times": {"this_property": ["Our DFT code, r²SCAN single point, 2 runs (8 atoms): 8 s (4×4×4 k-mesh) and 13 s (200 k-points) on 4 vCPUs (AMD EPYC).", "Our DFT code, r²SCAN single point with band energies, 2 runs (8 atoms, 4×4×4 k-mesh): 10 s (bands at 18 k-points) and 19 s (bands at 62 k-points) on 4 vCPUs (AMD EPYC).", "Our DFT code, HSE06 single point with band energies (8 atoms, 4×4×4 k-mesh, bands at 3 k-points): 59 s on 16 vCPUs (AMD EPYC).", "Our DFT code, r²SCAN single point with band energies (8 atoms, 5×5×5 k-mesh, bands at 4 k-points): 9 s on 4 vCPUs (AMD EPYC).", "Our DFT code, r²SCAN DFPT Γ-point phonons, permittivity and Born charges with their ground state (8 atoms, 75 k-points, 7×7×7 k-mesh for the density and further k-points of its own for the field's response): 69 s on 16 vCPUs (AMD EPYC).", "pydefect, finite-size charge corrections, 30 runs: 2 to 3 s each on 4 vCPUs (AMD EPYC), summing to 65 s.", "Its runs, timed or not, include those on the perfect crystal, and the semilocal search for the defect's structures."]}}